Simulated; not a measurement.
{"formula": "RbC8", "space_group": "Fddd", "property": "relaxed structure and ground state", "method": {"name": "r²SCAN", "program": "VASP 6.6.1", "in_general": "The crystal is relaxed with density functional theory in VASP, a plane-wave PAW code, using r²SCAN, a meta-GGA functional, with spin. DFT starts from a learned potential's guess (PET-MAD or PET-OMat) where that lies near the starting structure, and from the starting structure too where the guess goes far. A few collinear magnetic orders are tried wherever a moment survives, and the relaxation keeps the starting symmetry unless such an order lowers it. All this is at 0 K, for perfectly ordered crystals, without zero-point energy, spin–orbit coupling, a Hubbard U or long-range dispersion forces. VASP gives the energies, forces and stresses, and our own optimiser moves the atoms and the cell, with the stress corrected for the finite cutoff."}, "structure": {"origin_choice": 2, "cell": {"a": 4.95, "b": 8.574, "c": 22.634}, "sites": [["Rb", "8a", 0.125, 0.125, 0.125], ["C", "32h", 0.1251, 0.2917, 0], ["C", "32h", 0.1249, 0.2917, 0.5011]], "relaxed_in": "r²SCAN", "starting_structure": "a calculated one from the Alexandria database", "before_relaxation": {"space_group": "Fddd", "origin_choice": 2, "cell": {"a": 4.96, "b": 8.593, "c": 22.802}, "sites": [["Rb", "8a", 0.125, 0.125, 0.125], ["C", "32h", 0.125, 0.2916, 0], ["C", "32h", 0.1249, 0.2917, 0.501]]}}, "values": {"volume_Å3_per_atom": 13.34, "density_g_per_cm3": 2.51, "formation_energy_eV_per_atom": -0.058, "cohesive_energy_eV_per_atom": 6.91, "band_gap_eV": 0.0, "magnetic_order": "none"}, "notes_on_the_results": {"notes": ["Relaxed RbC₈: space group Fddd, 18 atoms in the primitive cell, 13.34 Å³ per atom, 2.51 g/cm³", "Neighbours: Rb has 12 C (8 at 3.17 and 4 at 3.19 Å). C1 has 3 C at 1.43 Å and 2 Rb at 3.17 Å. C2 has 3 C at 1.43 Å and 1 Rb at 3.19 Å.", "Formation energy: −0.058 eV per atom, from bcc Rb (space group Im-3m) and graphite (space group P6_3/mmc).", "Magnetism: no moments survive from a start with parallel spins.", "Band gap (r²SCAN): none, so it is a metal. The density of states at the Fermi level, averaged over about 0.1 eV, is 0.19 per eV per atom."]}, "run_times": {"this_calculation": ["The learned potential PET-MAD, first guess at the structure, which DFT may not use (18 atoms): 13 s on 4 vCPUs (AMD EPYC).", "VASP, r²SCAN single point (18 atoms, 30 k-points, spin-polarised, light settings): 21 min on 4 vCPUs (AMD EPYC).", "VASP, r²SCAN single point (18 atoms, 225 k-points): 94 s on 16 vCPUs (Intel Xeon).", "The learned potential PET-OMat, finite-difference Hessian to precondition DFT's relaxation, 2 runs (18 atoms): 10 to 11 s each on 4 vCPUs (AMD EPYC).", "VASP, r²SCAN relaxation, 2 runs (18 atoms, 4 steps): 6.0 min (96 k-points) and 8.4 min (225 k-points) on 16 vCPUs (AMD EPYC).", "VASP, r²SCAN single point with band energies (18 atoms, 225 k-points, bands at 110 k-points): 21 min on 16 vCPUs (AMD EPYC).", "Together these used 11 vCPU-hours."]}}